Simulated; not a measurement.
{"material": "amorphous HfO₂ on Si₃Ge", "family": "amorphous insulators on silicon, germanium and other cubic channels", "design": {"channel": "Si3Ge", "host": "Hf", "guest": null, "share": 0.5, "nitrogen": 0}, "what": "one periodic stack of amorphous HfO₂ and Si₃Ge(001), with two interfaces", "formula": "Hf38Ge24O92Si64", "method": "A stack is periodic, with two abrupt interfaces on Si₃Ge(001), and has no native oxide, interlayer, hydrogen or fixed charge. The insulator has just enough extra anions to take the electrons of the faces' cut bonds. The channel is an unstrained, ordered cell of eight atoms, and not a random alloy. The insulator was melted and quenched between the faces by the learned potential PET-MAD, with every mass set to 25 u, under restraints that keep the channel whole, its back bonds free of anions, the anions apart and the film unpolarised. Then r²SCAN relaxed it for up to about eight steps at one k-point, with the channel's inner planes held, and lined up the two sides by the potentials at their atoms. The insulator's edges are medians over 6 cells of the glass alone, which PET-MAD quenched and r²SCAN relaxed. They are from PBE0 with 1/ε∞ of exact exchange, in one snapshot of PET-MAD's zero-point and 300 K vibrations. The channel's edges are HSE06's at r²SCAN's lattice, with the valence edge raised as spin–orbit coupling raises r²SCAN's. The code is our DFT code, but for the channel's lattice and spin–orbit shift and the glass's ε∞, which are VASP's.", "check_against_measurements": {"summary": "This method failed its check, against internal photoemission from one group on 12 channels and photoemission from seven groups on silicon. Between channels, a change in the insulator's conduction edge over the channel's valence edge was 0.68 eV off (root mean square), where 0.5 was allowed and predicting no change gives 0.70. A change of insulator was 0.69 eV off for electrons, against 0.64, and 0.87 for holes, against 0.92. Without silica, both were about twice as far off as predicting no change. Against internal photoemission, the conduction edges of insulators other than silica lay 0.5 eV too low on silicon, on average, and 0.5 eV too high on germanium. Barriers for holes were 0.7 eV too high on average, and Al₂O₃'s and HfO₂'s on silicon 0.9 to 2.3 eV too high. Nine of the alloy channels weren't compared, SiGe among them. The channel's gap, which the barrier for electrons subtracts, is unchecked, as are the density, the permittivity and the bonds.", "properties": {}}, "caveats": ["The potential feels no long-range field, and it sets where the ions near the interface end up, and so the interface's dipole. Melting eight pairs again in r²SCAN moved their mean barriers by up to 0.7 eV, and the standard errors leave that out.", "A stack has a gap if r²SCAN gives it over 0.3 eV at its one k-point. The others are averaged in, and the mean is unsound if they are the majority.", "By our own rule, a cell is partly crystallised if its cations' strongest Bragg peak is over half a perfect crystal's. Glassy ones have 0.15 to 0.4 of it, and some lie between.", "The hybrid's gaps of these glasses can miss those of real films by about 2 eV either way. Silica's is 9.9 eV against a measured 8.9 (Afanas'ev and Stesmans, 2000)."], "against_photoemission": "This very pair wasn't compared. In the check's HfO₂ on Si, the insulator's conduction edge over the channel's valence edge is 0.65 eV below the median of 3 series of measurements (whose values span 0.1 eV), and the barrier for holes is 1.12 eV above the median of 6 series of measurements (whose values span 0.6 eV). This design may miss by another amount.", "this_stack": {"electron_barrier_ev": 1.18, "hole_barrier_ev": 4.137, "r2scan_gap_at_one_k_point_ev": 0.943}, "mean_of_all_stacks": {"electron_barrier_ev": 1.704, "hole_barrier_ev": 3.613, "percent_with_a_gap": 100.0}, "partly_crystallised": false, "strongest_bragg_peak_of_the_cations": 0.234, "mean_atom_of_the_channel_faces": {"bonds_to_insulator_anions": 2.062, "bonds_to_insulator_cations": 0.0, "bonds_along_the_face": 0.0, "share_with_under_four_bonds": 0.0}, "largest_force_left_ev_angstrom": 0.273, "quench_ps": 13.8, "structure_from_learned_potential": {"lattice_angstrom": [[10.99, 0.0, 0.0], [0.0, 10.99, 0.0], [0.0, 0.0, 30.413]], "sites_fractional": [["Si", 0.9693, 0.9685, 0.4587], ["Si", 0.2609, 0.2687, 0.4589], ["Si", 0.0019, 0.5285, 0.4745], ["Si", 0.2246, 0.7167, 0.4624], ["Si", 0.5185, 0.0181, 0.4597], ["Si", 0.7206, 0.2226, 0.4549], ["Si", 0.4696, 0.4705, 0.4605], ["Si", 0.7764, 0.7717, 0.4366], ["Ge", 0.1116, 0.3795, 0.4148], ["Si", 0.3741, 0.1267, 0.4132], ["Ge", 0.1216, 0.8649, 0.4141], ["Si", 0.3706, 0.6198, 0.4135], ["Ge", 0.616, 0.3708, 0.4112], ["Si", 0.8742, 0.1216, 0.4116], ["Ge", 0.6168, 0.8851, 0.4055], ["Si", 0.8945, 0.6171, 0.4064], ["Si", 0.9992, 0.2491, 0.3651], ["Ge", 0.2493, 0.9983, 0.3661], ["Si", 0.0057, 0.7485, 0.3614], ["Ge", 0.2456, 0.4962, 0.3646], ["Si", 0.4951, 0.2465, 0.3631], ["Ge", 0.7517, 0.0056, 0.3608], ["Si", 0.4939, 0.7459, 0.3642], ["Ge", 0.7504, 0.4983, 0.364], ["Si", 0.1236, 0.1264, 0.3162], ["Si", 0.3764, 0.3736, 0.3162], ["Si", 0.1236, 0.6264, 0.3162], ["Si", 0.3764, 0.8736, 0.3162], ["Si", 0.6236, 0.1264, 0.3162], ["Si", 0.8764, 0.3736, 0.3162], ["Si", 0.6236, 0.6264, 0.3162], ["Si", 0.8764, 0.8736, 0.3162], ["Si", 0.9986, 0.0014, 0.272], ["Si", 0.2514, 0.2486, 0.272], ["Si", 0.9986, 0.5014, 0.272], ["Si", 0.2514, 0.7486, 0.272], ["Si", 0.4986, 0.0014, 0.272], ["Si", 0.7514, 0.2486, 0.272], ["Si", 0.4986, 0.5014, 0.272], ["Si", 0.7514, 0.7486, 0.272], ["Ge", 0.1236, 0.3736, 0.2269], ["Si", 0.3764, 0.1264, 0.2269], ["Ge", 0.1236, 0.8736, 0.2269], ["Si", 0.3764, 0.6264, 0.2269], ["Ge", 0.6236, 0.3736, 0.2269], ["Si", 0.8764, 0.1264, 0.2269], ["Ge", 0.6236, 0.8736, 0.2269], ["Si", 0.8764, 0.6264, 0.2269], ["Si", 0.9986, 0.2486, 0.1807], ["Ge", 0.2514, 0.0014, 0.1807], ["Si", 0.9986, 0.7486, 0.1807], ["Ge", 0.2514, 0.5014, 0.1807], ["Si", 0.4986, 0.2486, 0.1807], ["Ge", 0.7514, 0.0014, 0.1807], ["Si", 0.4986, 0.7486, 0.1807], ["Ge", 0.7514, 0.5014, 0.1807], ["Si", 0.1236, 0.1264, 0.1355], ["Si", 0.3764, 0.3736, 0.1355], ["Si", 0.1236, 0.6264, 0.1355], ["Si", 0.3764, 0.8736, 0.1355], ["Si", 0.6236, 0.1264, 0.1355], ["Si", 0.8764, 0.3736, 0.1355], ["Si", 0.6236, 0.6264, 0.1355], ["Si", 0.8764, 0.8736, 0.1355], ["Si", 0.0001, 0.005, 0.0925], ["Si", 0.2505, 0.2521, 0.0905], ["Si", 0.0026, 0.5023, 0.091], ["Si", 0.2563, 0.7411, 0.0904], ["Si", 0.5021, 0.0023, 0.0937], ["Si", 0.7567, 0.2448, 0.0904], ["Si", 0.4999, 0.5051, 0.0895], ["Si", 0.7485, 0.7516, 0.0917], ["Ge", 0.1326, 0.3842, 0.0435], ["Si", 0.3894, 0.1344, 0.0498], ["Ge", 0.121, 0.869, 0.0516], ["Si", 0.3953, 0.6414, 0.0396], ["Ge", 0.6245, 0.3691, 0.0478], ["Si", 0.898, 0.138, 0.0435], ["Ge", 0.611, 0.8686, 0.0475], ["Si", 0.8804, 0.632, 0.0485], ["Si", 0.9945, 0.2899, 0.9945], ["Ge", 0.2717, 0.9865, 0.0138], ["Si", 0.9756, 0.7787, 0.0041], ["Ge", 0.2855, 0.488, 0.9954], ["Si", 0.4916, 0.2651, 0.9992], ["Ge", 0.768, 0.9938, 0.0084], ["Si", 0.4669, 0.7803, 0.9799], ["Ge", 0.769, 0.486, 0.0064], ["O", 0.3858, 0.6826, 0.5963], ["O", 0.4287, 0.0073, 0.8161], ["O", 0.036, 0.0574, 0.8817], ["Hf", 0.8236, 0.1316, 0.6224], ["Hf", 0.4637, 0.7309, 0.6541], ["Hf", 0.9659, 0.0981, 0.7272], ["Hf", 0.9149, 0.9933, 0.8404], ["O", 0.2328, 0.373, 0.6761], ["O", 0.4999, 0.3303, 0.714], ["O", 0.9215, 0.1808, 0.5652], ["Hf", 0.3661, 0.6061, 0.8892], ["Hf", 0.3175, 0.88, 0.8429], ["O", 0.4214, 0.9065, 0.6095], ["Hf", 0.1576, 0.1292, 0.9178], ["O", 0.3654, 0.369, 0.4734], ["O", 0.0014, 0.6945, 0.8283], ["O", 0.1094, 0.2127, 0.723], ["Hf", 0.9742, 0.6516, 0.5716], ["Hf", 0.1855, 0.1865, 0.6582], ["O", 0.6165, 0.651, 0.6247], ["O", 0.808, 0.8361, 0.7014], ["O", 0.5748, 0.6416, 0.7129], ["O", 0.0066, 0.109, 0.6578], ["O", 0.5818, 0.8778, 0.7668], ["O", 0.1244, 0.6969, 0.7366], ["Hf", 0.1698, 0.6514, 0.8026], ["O", 0.1259, 0.2835, 0.6016], ["O", 0.4299, 0.7377, 0.8387], ["O", 0.2269, 0.8389, 0.7899], ["O", 0.1779, 0.0605, 0.975], ["O", 0.809, 0.6154, 0.6725], ["O", 0.2658, 0.2357, 0.8002], ["Hf", 0.6558, 0.2508, 0.7254], ["O", 0.3745, 0.1986, 0.6394], ["Hf", 0.2246, 0.5437, 0.7116], ["Hf", 0.7602, 0.7874, 0.6357], ["O", 0.3931, 0.8006, 0.7134], ["O", 0.512, 0.5071, 0.8842], ["O", 0.2466, 0.0343, 0.6891], ["O", 0.3319, 0.609, 0.7675], ["O", 0.0611, 0.2803, 0.9448], ["O", 0.9335, 0.4957, 0.599], ["Hf", 0.4195, 0.376, 0.6579], ["Hf", 0.2228, 0.8736, 0.7158], ["O", 0.8577, 0.8596, 0.9853], ["Hf", 0.6884, 0.5119, 0.8936], ["O", 0.7755, 0.878, 0.8173], ["O", 0.8611, 0.8647, 0.4687], ["O", 0.0214, 0.3384, 0.8431], ["Hf", 0.6163, 0.0019, 0.8181], ["O", 0.9048, 0.6123, 0.5111], ["Hf", 0.8302, 0.3225, 0.8256], ["O", 0.4023, 0.7057, 0.94], ["O", 0.7096, 0.5364, 0.9561], ["O", 0.7973, 0.3127, 0.6141], ["O", 0.3869, 0.9038, 0.9845], ["O", 0.8003, 0.7388, 0.5722], ["O", 0.9948, 0.0121, 0.7841], ["O", 0.555, 0.0906, 0.6981], ["O", 0.2523, 0.5082, 0.9365], ["Hf", 0.8605, 0.3537, 0.5478], ["O", 0.7946, 0.1189, 0.6959], ["O", 0.8697, 0.6343, 0.7545], ["O", 0.6476, 0.1019, 0.6117], ["Hf", 0.1079, 0.3047, 0.7821], ["O", 0.559, 0.2114, 0.9556], ["O", 0.7666, 0.2885, 0.4998], ["O", 0.6239, 0.1185, 0.4724], ["Hf", 0.0377, 0.7183, 0.8979], ["O", 0.3861, 0.361, 0.9866], ["Hf", 0.0511, 0.9267, 0.637], ["O", 0.548, 0.1765, 0.8551], ["Hf", 0.414, 0.8297, 0.5473], ["Hf", 0.4945, 0.0552, 0.6375], ["Hf", 0.6673, 0.1603, 0.9062], ["O", 0.9268, 0.2453, 0.7728], ["O", 0.0553, 0.7392, 0.9622], ["O", 0.1329, 0.4771, 0.7672], ["O", 0.7281, 0.6957, 0.882], ["O", 0.8593, 0.9502, 0.6204], ["O", 0.6033, 0.8768, 0.6614], ["Hf", 0.9664, 0.7076, 0.6996], ["Hf", 0.7415, 0.4804, 0.6298], ["O", 0.7965, 0.1311, 0.8491], ["O", 0.0044, 0.5451, 0.9069], ["O", 0.9106, 0.8522, 0.8913], ["O", 0.3752, 0.5636, 0.675], ["O", 0.29, 0.0318, 0.8828], ["O", 0.5165, 0.5126, 0.5099], ["Hf", 0.6754, 0.9583, 0.7174], ["O", 0.0249, 0.0163, 0.5057], ["O", 0.7503, 0.038, 0.9505], ["O", 0.6884, 0.6781, 0.4642], ["O", 0.7295, 0.3987, 0.6917], ["O", 0.1232, 0.6163, 0.48], ["O", 0.6811, 0.1008, 0.7691], ["O", 0.1429, 0.6078, 0.5767], ["O", 0.6043, 0.8003, 0.9602], ["Hf", 0.1239, 0.4184, 0.8942], ["O", 0.7176, 0.4871, 0.5601], ["O", 0.813, 0.5049, 0.8404], ["O", 0.0836, 0.5587, 0.6702], ["O", 0.1862, 0.8103, 0.6572], ["O", 0.1537, 0.0345, 0.5966], ["O", 0.7096, 0.3696, 0.7753], ["O", 0.9624, 0.7544, 0.6325], ["Hf", 0.4834, 0.5416, 0.5746], ["O", 0.5615, 0.4256, 0.6214], ["Hf", 0.7343, 0.8527, 0.9203], ["Hf", 0.718, 0.5443, 0.7343], ["Hf", 0.1548, 0.4625, 0.6135], ["O", 0.3362, 0.444, 0.5967], ["O", 0.8767, 0.3745, 0.9871], ["Hf", 0.0954, 0.1389, 0.547], ["O", 0.2226, 0.5251, 0.8512], ["O", 0.9999, 0.4111, 0.5105], ["O", 0.2118, 0.2097, 0.5053], ["O", 0.0272, 0.91, 0.7057], ["O", 0.208, 0.7514, 0.8745], ["O", 0.6353, 0.9693, 0.8845], ["O", 0.6476, 0.6326, 0.7915], ["O", 0.2841, 0.7716, 0.5077], ["Hf", 0.3665, 0.1715, 0.8474], ["Hf", 0.4881, 0.7104, 0.7664], ["O", 0.5565, 0.7231, 0.5438], ["Hf", 0.8107, 0.6899, 0.8191], ["Hf", 0.7106, 0.6431, 0.525], ["O", 0.7372, 0.3272, 0.8889], ["O", 0.4723, 0.9591, 0.5063], ["O", 0.2581, 0.2677, 0.8911]]}, "structure_after_r2scan": {"lattice_angstrom": [[10.99, 0.0, 0.0], [0.0, 10.99, 0.0], [0.0, 0.0, 30.413]], "sites_fractional": [["Si", 0.9654, 0.9674, 0.4551], ["Si", 0.2668, 0.2572, 0.4551], ["Si", 0.0237, 0.4935, 0.4584], ["Si", 0.2167, 0.7125, 0.4568], ["Si", 0.524, 0.012, 0.4528], ["Si", 0.7168, 0.2238, 0.4514], ["Si", 0.4646, 0.4694, 0.457], ["Si", 0.7769, 0.7649, 0.4358], ["Ge", 0.1263, 0.3627, 0.4088], ["Si", 0.3777, 0.1197, 0.4105], ["Ge", 0.1171, 0.8642, 0.4117], ["Si", 0.3708, 0.6212, 0.4121], ["Ge", 0.6126, 0.3713, 0.4091], ["Si", 0.8728, 0.123, 0.4108], ["Ge", 0.6248, 0.8793, 0.402], ["Si", 0.8927, 0.6097, 0.4065], ["Si", 0.9964, 0.2452, 0.3628], ["Ge", 0.2478, 0.9961, 0.3644], ["Si", 0.001, 0.7442, 0.3607], ["Ge", 0.2494, 0.4982, 0.3624], ["Si", 0.4937, 0.2454, 0.3616], ["Ge", 0.7535, 0.0076, 0.3592], ["Si", 0.4943, 0.7452, 0.3626], ["Ge", 0.7486, 0.4975, 0.3629], ["Si", 0.1236, 0.1264, 0.3162], ["Si", 0.3764, 0.3736, 0.3162], ["Si", 0.1236, 0.6264, 0.3162], ["Si", 0.3764, 0.8736, 0.3162], ["Si", 0.6236, 0.1264, 0.3162], ["Si", 0.8764, 0.3736, 0.3162], ["Si", 0.6236, 0.6264, 0.3162], ["Si", 0.8764, 0.8736, 0.3162], ["Si", 0.9986, 0.0014, 0.272], ["Si", 0.2514, 0.2486, 0.272], ["Si", 0.9986, 0.5014, 0.272], ["Si", 0.2514, 0.7486, 0.272], ["Si", 0.4986, 0.0014, 0.272], ["Si", 0.7514, 0.2486, 0.272], ["Si", 0.4986, 0.5014, 0.272], ["Si", 0.7514, 0.7486, 0.272], ["Ge", 0.1236, 0.3736, 0.2269], ["Si", 0.3764, 0.1264, 0.2269], ["Ge", 0.1236, 0.8736, 0.2269], ["Si", 0.3764, 0.6264, 0.2269], ["Ge", 0.6236, 0.3736, 0.2269], ["Si", 0.8764, 0.1264, 0.2269], ["Ge", 0.6236, 0.8736, 0.2269], ["Si", 0.8764, 0.6264, 0.2269], ["Si", 0.9986, 0.2486, 0.1807], ["Ge", 0.2514, 0.0014, 0.1807], ["Si", 0.9986, 0.7486, 0.1807], ["Ge", 0.2514, 0.5014, 0.1807], ["Si", 0.4986, 0.2486, 0.1807], ["Ge", 0.7514, 0.0014, 0.1807], ["Si", 0.4986, 0.7486, 0.1807], ["Ge", 0.7514, 0.5014, 0.1807], ["Si", 0.1236, 0.1264, 0.1355], ["Si", 0.3764, 0.3736, 0.1355], ["Si", 0.1236, 0.6264, 0.1355], ["Si", 0.3764, 0.8736, 0.1355], ["Si", 0.6236, 0.1264, 0.1355], ["Si", 0.8764, 0.3736, 0.1355], ["Si", 0.6236, 0.6264, 0.1355], ["Si", 0.8764, 0.8736, 0.1355], ["Si", 0.9997, 0.0048, 0.0915], ["Si", 0.2496, 0.2509, 0.0901], ["Si", 0.001, 0.5025, 0.0904], ["Si", 0.2529, 0.742, 0.0895], ["Si", 0.5025, 0.0019, 0.0925], ["Si", 0.7537, 0.246, 0.0898], ["Si", 0.4983, 0.5051, 0.0884], ["Si", 0.746, 0.7545, 0.0913], ["Ge", 0.1251, 0.3779, 0.0424], ["Si", 0.383, 0.1299, 0.0477], ["Ge", 0.1155, 0.8668, 0.0489], ["Si", 0.386, 0.6372, 0.0371], ["Ge", 0.6188, 0.3665, 0.0457], ["Si", 0.89, 0.1334, 0.0417], ["Ge", 0.6032, 0.8629, 0.0447], ["Si", 0.8741, 0.6301, 0.0475], ["Si", 0.9828, 0.2875, 0.9945], ["Ge", 0.2669, 0.9815, 0.0105], ["Si", 0.9677, 0.7737, 0.0019], ["Ge", 0.2762, 0.48, 0.9941], ["Si", 0.4822, 0.2624, 0.9974], ["Ge", 0.7597, 0.9874, 0.007], ["Si", 0.4521, 0.7707, 0.9777], ["Ge", 0.7625, 0.4852, 0.0048], ["O", 0.3711, 0.6937, 0.5966], ["O", 0.4118, 0.9964, 0.8143], ["O", 0.0037, 0.0612, 0.8809], ["Hf", 0.8093, 0.1357, 0.6159], ["Hf", 0.4473, 0.7185, 0.6558], ["Hf", 0.9413, 0.0992, 0.7237], ["Hf", 0.8951, 0.989, 0.8372], ["O", 0.2069, 0.3729, 0.6721], ["O", 0.4779, 0.3294, 0.7092], ["O", 0.9066, 0.1892, 0.5585], ["Hf", 0.3497, 0.5943, 0.8876], ["Hf", 0.2996, 0.8714, 0.8414], ["O", 0.3967, 0.9444, 0.5924], ["Hf", 0.135, 0.1231, 0.9157], ["O", 0.362, 0.3662, 0.4692], ["O", 0.9816, 0.6845, 0.8242], ["O", 0.086, 0.2117, 0.7192], ["Hf", 0.9512, 0.6529, 0.566], ["Hf", 0.1616, 0.187, 0.654], ["O", 0.5962, 0.6483, 0.6222], ["O", 0.7802, 0.8367, 0.6962], ["O", 0.5511, 0.6355, 0.7103], ["O", 0.9818, 0.1127, 0.654], ["O", 0.5603, 0.8731, 0.763], ["O", 0.1001, 0.6937, 0.7351], ["Hf", 0.1519, 0.6454, 0.8013], ["O", 0.1089, 0.2871, 0.5971], ["O", 0.4089, 0.7254, 0.8349], ["O", 0.2105, 0.8349, 0.7877], ["O", 0.1711, 0.0448, 0.9693], ["O", 0.7887, 0.6129, 0.6682], ["O", 0.2437, 0.2195, 0.7961], ["Hf", 0.6326, 0.2472, 0.7219], ["O", 0.3509, 0.1993, 0.635], ["Hf", 0.1991, 0.5398, 0.7099], ["Hf", 0.7383, 0.7878, 0.631], ["O", 0.3704, 0.8004, 0.7112], ["O", 0.4982, 0.5004, 0.8819], ["O", 0.2133, 0.0289, 0.6836], ["O", 0.3098, 0.606, 0.7631], ["O", 0.0485, 0.2757, 0.944], ["O", 0.9258, 0.4955, 0.5953], ["Hf", 0.3934, 0.3744, 0.6542], ["Hf", 0.1982, 0.8714, 0.7142], ["O", 0.8492, 0.8533, 0.9814], ["Hf", 0.6746, 0.5053, 0.8919], ["O", 0.7581, 0.8729, 0.8114], ["O", 0.8625, 0.8594, 0.4664], ["O", 0.0001, 0.3317, 0.8402], ["Hf", 0.6007, 0.997, 0.8156], ["O", 0.8678, 0.5793, 0.5149], ["Hf", 0.8093, 0.3176, 0.8228], ["O", 0.3845, 0.7014, 0.9356], ["O", 0.7014, 0.531, 0.9535], ["O", 0.7884, 0.3161, 0.6102], ["O", 0.3781, 0.8995, 0.979], ["O", 0.7763, 0.7391, 0.5679], ["O", 0.9775, 0.0169, 0.7817], ["O", 0.5309, 0.09, 0.6932], ["O", 0.2347, 0.4991, 0.9341], ["Hf", 0.8511, 0.3721, 0.5416], ["O", 0.7706, 0.1195, 0.6913], ["O", 0.847, 0.631, 0.7502], ["O", 0.6313, 0.1124, 0.6058], ["Hf", 0.0867, 0.2956, 0.7802], ["O", 0.5466, 0.2058, 0.9532], ["O", 0.7555, 0.3001, 0.495], ["O", 0.6258, 0.1138, 0.468], ["Hf", 0.0186, 0.7112, 0.8953], ["O", 0.3817, 0.3601, 0.9807], ["Hf", 0.0294, 0.928, 0.6351], ["O", 0.5263, 0.1657, 0.8537], ["Hf", 0.3991, 0.8342, 0.541], ["Hf", 0.4781, 0.0618, 0.6303], ["Hf", 0.6498, 0.1514, 0.9041], ["O", 0.9031, 0.2453, 0.7683], ["O", 0.042, 0.7327, 0.9585], ["O", 0.1153, 0.4668, 0.7645], ["O", 0.7131, 0.6886, 0.8789], ["O", 0.8395, 0.9516, 0.615], ["O", 0.5739, 0.8785, 0.6544], ["Hf", 0.9446, 0.7052, 0.6958], ["Hf", 0.7194, 0.4745, 0.6276], ["O", 0.7704, 0.1218, 0.8426], ["O", 0.9839, 0.5381, 0.9021], ["O", 0.8925, 0.8426, 0.8854], ["O", 0.3504, 0.5598, 0.6724], ["O", 0.2592, 0.0244, 0.8773], ["O", 0.5079, 0.5131, 0.5072], ["Hf", 0.6478, 0.9572, 0.7129], ["O", 0.0189, 0.0186, 0.5017], ["O", 0.7355, 0.0295, 0.9478], ["O", 0.6785, 0.6816, 0.4624], ["O", 0.7077, 0.394, 0.6889], ["O", 0.1182, 0.6056, 0.472], ["O", 0.6563, 0.095, 0.7643], ["O", 0.1217, 0.6106, 0.5709], ["O", 0.5884, 0.7852, 0.9555], ["Hf", 0.1054, 0.4115, 0.893], ["O", 0.6929, 0.4807, 0.5602], ["O", 0.7913, 0.4982, 0.8359], ["O", 0.0603, 0.5614, 0.6673], ["O", 0.1577, 0.804, 0.6566], ["O", 0.1258, 0.0375, 0.5933], ["O", 0.6859, 0.3644, 0.7721], ["O", 0.9384, 0.7552, 0.6287], ["Hf", 0.4617, 0.546, 0.5727], ["O", 0.5368, 0.4261, 0.6193], ["Hf", 0.7204, 0.8459, 0.9202], ["Hf", 0.6967, 0.5388, 0.7327], ["Hf", 0.1283, 0.469, 0.6098], ["O", 0.3138, 0.4507, 0.5928], ["O", 0.8701, 0.3759, 0.9834], ["Hf", 0.0811, 0.1459, 0.5428], ["O", 0.2054, 0.5144, 0.8484], ["O", 0.9981, 0.3984, 0.5005], ["O", 0.2083, 0.2025, 0.5006], ["O", 0.0002, 0.911, 0.703], ["O", 0.1856, 0.7408, 0.8694], ["O", 0.6246, 0.9591, 0.8813], ["O", 0.6275, 0.6293, 0.7883], ["O", 0.2675, 0.7707, 0.5028], ["Hf", 0.3442, 0.1617, 0.8444], ["Hf", 0.4673, 0.7073, 0.7652], ["O", 0.5347, 0.7197, 0.5414], ["Hf", 0.7919, 0.6861, 0.8169], ["Hf", 0.6872, 0.633, 0.5224], ["O", 0.7199, 0.3183, 0.8852], ["O", 0.4699, 0.9461, 0.4967], ["O", 0.2354, 0.2591, 0.8866]]}, "definitions": "The barrier for holes is the channel's valence edge less the insulator's, and that for electrons is the insulator's conduction edge less the channel's. By our own rule, the glass's valence edge passes over one filled level for every 20 anions, which in oxides usually puts it 0.2 to 0.7 eV under the highest, and with nitrogen can put it further. Its conduction edge passes over up to as many empty levels that are spread over fewer than ten atoms.", "run_times": ["r²SCAN and HSE06 on the channel's crystal in our DFT code (8 atoms): 120 s on 16 vCPUs (Intel Xeon).", "melt, quench and vibrations of the glass with PET-MAD, 6 runs (99 atoms): 858 to 1,550 s each on 4 vCPUs (AMD EPYC, Intel Xeon).", "r²SCAN relaxation of the glass in our DFT code, 6 runs (99 atoms): 121 to 575 s each on 16 vCPUs (AMD EPYC, Intel Xeon).", "levels of the glass in our DFT code, once with HSE06 and twice with dielectric-dependent PBE0, 6 runs (99 atoms): 457 to 883 s each on 16 vCPUs (AMD EPYC, Intel Xeon).", "melt and quench of the insulator on the channel with PET-MAD, 10 runs (218 atoms): 655 to 1,223 s each on 16 vCPUs (AMD EPYC, Intel Xeon).", "r²SCAN relaxation of the stack in our DFT code, 10 runs (218 atoms): 172 to 884 s each on 16 vCPUs (AMD EPYC, Intel Xeon)."]}